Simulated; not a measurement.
{"formula": "Sc5Mg", "space_group": "P4/mmm", "property": "relaxed structure and formation energy", "method": {"name": "r²SCAN", "program": "dft", "known_error": "On alloys and other crystals with few anions or none in our tests, it missed measured formation enthalpies by 0.05 eV per atom and volumes by 1.5% on average. Its competing phases and elements may have used any of our builds. Put on one zero, their energies agreed within 0.13 meV per atom in nine of ten, but about one magnetic run in fifty ended in another state."}, "notes": ["A learned potential took the relaxation's first steps, and DFT finished it. No distortion of lower symmetry was looked for, except any that an order of spins or orbitals brings, so the crystal may be unstable against one.", "The hull is built from a list of measured and predicted phases of these elements, in the same method. Most of those were relaxed by a learned potential and then loosely by DFT, which in a few left the potential's cell as it was.", "In our tests the cohesive energies of 22 transition metals missed by 0.4 eV per atom on average, and a compound carries its elements' errors in proportion.", "The states at the Fermi level are averaged over about 0.1 eV.", "A label such as Sc1 counts that element's sites, in the structure's order.", "The formation energy is relative to hcp Sc (ferromagnetic in r²SCAN, unlike the real metal; the moments lower that metal by about 40 meV per Sc atom) and hcp Mg.", "r²SCAN can give a metal moments that are too large, or that the real one lacks, and can choose the wrong order."], "caution": "Some of these results are doubtful; see the notes after them.", "values": {"formation_energy_eV_per_atom": 0.017, "energy_above_hull_meV_per_atom": 32, "cohesive_energy_eV_per_atom": 3.62, "band_gap_eV": 0.0, "states_at_fermi_level_per_eV_per_atom": 0.62, "unenhanced_sommerfeld_coefficient_mJ_per_K2_per_mol_of_atoms": 1.47, "density_g_per_cm3": 2.78, "volume_Å3_per_atom": 24.75, "magnetic_order": "ferrimagnetic", "kind_of_order_is_decided_in_this_method": false, "net_moment_μB_per_formula_unit": 1.71, "dimensions_of_bonding": 3, "is_polar": false, "nearest_neighbours_Å": {"Sc–Mg": 3.21, "Sc–Sc": 3.23}, "neighbours": {"Sc1": "12 Sc (8 at 3.28 and 4 at 3.34 Å) [cuboctahedron]", "Sc2": "4 Mg at 3.21 Å and 8 Sc (4 at 3.23 and 4 at 3.34 Å) [cuboctahedron]", "Sc3": "12 Sc (4 at 3.23, 4 at 3.28 and 4 at 3.34 Å) [cuboctahedron]", "Mg": "8 Sc at 3.21 Å and 4 Mg at 3.34 Å [cuboctahedron]"}, "lowest_mixture_of_other_formulas": [{"formula": "Sc", "share_of_atoms": 0.611}, {"formula": "Sc4Mg3", "space_group": "I4/mmm", "share_of_atoms": 0.389, "formation_energy_eV_per_atom": -0.036, "structure_is_from": "Alexandria"}], "energy_above_that_mixture_meV_per_atom": 32}, "structure": {"cell": {"a": 3.343, "c": 13.288}, "sites": [["Sc", "1a", 0, 0, 0], ["Sc", "2g", 0, 0, 0.3368], ["Sc", "2h", 0.5, 0.5, 0.1708], ["Mg", "1d", 0.5, 0.5, 0.5]], "relaxed_in": "r²SCAN", "before_relaxation": {"source": "a calculated one from the Alexandria database", "space_group": "P4/mmm", "cell": {"a": 3.264, "c": 13.613}, "sites": [["Sc", "1a", 0, 0, 0], ["Sc", "2g", 0, 0, 0.3348], ["Sc", "2h", 0.5, 0.5, 0.1692], ["Mg", "1d", 0.5, 0.5, 0.5]]}}, "notes_on_the_results": {"notes": ["Another structure of this formula, one from the Materials Project in space group Amm2, lies 3 meV per atom above the crystal, which counts as a tie, and has nearly the same volume.", "The magnetic order is undecided, since the lowest states are too close to rank with confidence.", "In its magnetic order, a distortion shifts atoms by up to 0.07 Å, which is averaged out in the structure that is given."]}, "run_times": {"relaxation_and_ground_state": ["The learned potential PET-MAD, first guess at the structure, which DFT may not use (6 atoms): 23 s on 4 vCPUs (Intel Xeon).", "r²SCAN single point, 32 runs: from 9 s (6 atoms, 288 k-points, light settings) to 88 s (6 atoms, 800 k-points, spin-polarised) on 4 vCPUs (Intel Xeon), summing to 21 min.", "r²SCAN single point, 15 runs (spin-polarised): from 6 s (12 atoms, 144 k-points, light settings) to 67 s (24 atoms, 200 k-points) on 16 vCPUs, summing to 5.2 min.", "r²SCAN relaxation, 4 runs (spin-polarised): from 8 s (6 atoms, 256 k-points, 5 steps) to 45 s (24 atoms, 72 k-points, 5 steps) on 16 vCPUs (AMD EPYC), summing to 1.9 min.", "r²SCAN single point with band energies (6 atoms, 800 k-points, bands at 162 k-points, spin-polarised): 20 s on 16 vCPUs (AMD EPYC).", "Together these used 3.4 vCPU-hours."]}}